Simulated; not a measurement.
{"formula": "CaNi3PtB", "space_group": "P6/mmm", "property": "orbital make-up of the electronic states", "method": {"name": "r²SCAN, with Löwdin's projections of the states", "program": "our DFT code", "known_error": "In our tests on 61 crystals, our DFT code and VASP agreed within 0.05 eV on a centre and 1 point on a share nine times in ten, but another choice of orbitals often changes a share by 10 to 60% of itself, and typically moves a centre by 0.1 eV, or by 0.3 for an early metal's d and 0.7 for a metal's p."}, "notes": ["Our DFT code projects the states on free atoms' orbitals, made orthogonal by Löwdin's method, and our own script averages over energy, so counts and shares are approximate.", "A shell's centre is the mean energy of the middle 80% of its filled states, over all its element's atoms, and its marks are the means around their 10% and 90% points. Its count includes its share of the bonds, so a formally empty shell has one too.", "Energies are from the Fermi level, and states are counted down to −12 eV, or −17 for B 2p. A shell may have gaps between its marks, so its centre is a mean and needn't be a level. Weight in a distant band can pull a mark far out, and the centre too.", "Densities of states are of both spins, and are converged to about 5%, except beside narrow peaks and in dips. Those at the Fermi level are averaged over about 0.1 eV, so beside a steep edge they take in its tail.", "The rest of the states lies in shells that aren't named, such as most elements' outer s, or in no orbital, as between the atoms. Most metals' empty p shells aren't projected on, so their neighbours' counts and shares take in part of that weight.", "The empty d shell of Ca is projected on for the shares, and not for the counts.", "The d shell of Ca is wide enough to take in part of the neighbours' states, so its weight at the Fermi level can be too high.", "These states are calculated without spin–orbit coupling, which would split Pt 5d."], "values": {"filled_shells": {"Ni 3d": {"electrons_per_atom": 8.9, "centre_eV": -1.92, "lower_mark_eV": -4.0, "upper_mark_eV": -0.7}, "Pt 5d": {"electrons_per_atom": 9.2, "centre_eV": -2.92, "lower_mark_eV": -4.6, "upper_mark_eV": -0.6}, "B 2p": {"electrons_per_atom": 2.8, "centre_eV": -4.27, "lower_mark_eV": -6.3, "upper_mark_eV": -1.8}}, "states_at_the_fermi_level_per_eV_per_atom": 0.38, "mean_states_per_eV_per_atom_in_ranges_from_the_fermi_level": {"−1.5 to 0 eV": 1.63, "−0.3 to 0 eV": 0.75, "0 to 0.3 eV": 0.31, "0 to 1.5 eV": 0.35}, "shares_at_the_fermi_level_percent": {"Ni 3d": 51, "Pt 5d": 19, "B 2p": 8, "Ca 3d": 5, "the rest": 16}, "states_at_the_fermi_level_per_eV_per_atom_of_its_element": {"Ca 3d": 0.12, "Ni 3d": 0.39, "Pt 5d": 0.45, "B 2p": 0.18}}, "structure": {"cell": {"a": 5.094, "c": 6.99}, "sites": [["Ca", "1a", 0, 0, 0], ["Ca", "1b", 0, 0, 0.5], ["Ni", "6i", 0.5, 0, 0.3075], ["Pt", "2c", "1/3", "2/3", 0], ["B", "2d", "1/3", "2/3", 0.5]], "relaxed_in": "r²SCAN", "starting_structure": "a calculated one from the Open Quantum Materials Database"}, "ground_state": {"method": "r²SCAN", "program": "our DFT code", "energy_above_hull_meV_per_atom": 47, "magnetic_order": "none"}, "notes_on_the_results": {"notes": ["Within 1.5 eV of the Fermi level the density of states, per eV and atom and averaged over about 0.1 eV, is highest (2.67) at −1.15 eV. It stays above half of that from −1.73 to −0.53 eV, which reaches beyond those 1.5 eV. Within 1.5 eV of the Fermi level it is lowest (0.20) at +1.35 eV."]}, "run_times": {"this_property": ["Our DFT code, r²SCAN single point with density of states, 2 runs (12 atoms, 320 k-points, 2,250-point k-mesh for the density of states): 17 to 18 s each on 16 vCPUs (AMD EPYC).", "Of these, the runs added for the analysis of the shells (methods run: r²SCAN) used 4.5 vCPU-minutes.", "Of these, the runs added for the analysis of the Fermi level (methods run: r²SCAN) used 4.8 vCPU-minutes.", "A calculation may also rest on runs that weren't added for it."]}}